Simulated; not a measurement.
{"formula": "Mg2Ge", "space_group": "P-62m", "property": "Bader charges", "method": {"name": "r²SCAN, with Bader's analysis of the density", "program": "our DFT code", "known_error": "In our tests on over 100 crystals, our DFT code's and VASP's mean charges of an element differed by 0.01 e in the median, and by about 0.3 e at most, in perchlorates, where our DFT code's match a calculation with all the electrons."}, "notes": ["Sites are numbered by element in the order of the structure's list, and are given only where an element's atoms differ by 0.05 e or more.", "A Bader charge is not an oxidation state: in a salt it's usually smaller, and in an alloy it also counts how the atoms share the space.", "Our own script averages the atoms' charges, and gives any maximum of the density on a bond between two like atoms of a non-metal or metalloid to those atoms.", "Electrons between the atoms, as in an electride, count as an atom's unless the density has a maximum there."], "structure": {"cell": {"a": 7.073, "c": 4.128}, "sites": [["Mg", "3f", 0.4064, 0, 0], ["Mg", "3g", 0.7437, 0, 0.5], ["Ge", "1a", 0, 0, 0], ["Ge", "2d", "1/3", "2/3", 0.5]], "relaxed_in": "r²SCAN", "starting_structure": "a calculated one from the Alexandria database"}, "values": {"mean_charges_e": {"Mg": 1.53, "Ge": -3.07}, "charges_of_unlike_sites_e": {"Ge1": -3.23, "Ge2": -2.99}, "mean_basin_volumes_Å3": {"Mg": 7.2, "Ge": 45.3}}, "ground_state": {"method": "r²SCAN", "program": "our DFT code", "energy_above_hull_meV_per_atom": 101, "magnetic_order": "none"}, "notes_on_the_results": {"notes": ["The remaining notes are on the crystal's structure and ground state.", "The crystal lies 101 meV per atom above another structure of this formula, a measured one (COD 9009014) in space group Fm-3m."]}, "run_times": {"this_property": ["Our DFT code, r²SCAN single point with Bader charges (9 atoms, 588 k-points): 21 s on 4 vCPUs (AMD EPYC)."]}}